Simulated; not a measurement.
{"fragment": "SiN(C(CH3)(NCH3))(CH3)", "formula": "SiC4H9N2", "face": "CoSi(100)", "about": "Part of a network of reactions for the thermal atomic layer deposition of CoSi on itself. The slab was cut from the crystal at rev-vdW-DF2's lattice (a = 4.419 Å), and is 7.5 Å thick, with its lowest 50% of atoms held and Co and Si outermost. In rev-vdW-DF2 it had the lowest surface energy, by only 1 to 3%, of 29 endings of 6 low-index faces that aren't polar, each in its smallest cell, at chemical potentials midway between those of the film's equilibria with its two neighbouring solids. In rev-vdW-DF2's tests of this slab with Cl, CO and an adatom, a finer k-mesh than the energies' moved an energy of adsorption by up to 0.008 eV (0.5%), a wider cell (where the site was the same) by 0.005 eV (0.3%), and more held layers by 0.01 eV (0.7%), where the percentages are of those energies' mean size. The clean slab has no moment in rev-vdW-DF2, but r²SCAN+rVV10 has a magnetic state that is 20 meV an atom lower, which isn't used.", "method": "Plane-wave PAW DFT. rev-vdW-DF2 made the structures and vibrations, from starts that learned potentials proposed, and r²SCAN+rVV10, optB88-vdW and RPBE are single points on those structures. optB88-vdW is close kin to rev-vdW-DF2, so their agreement shows little, and RPBE has no dispersion, so it binds large fragments too weakly. A star marks what is adsorbed. Each fragment is alone in its cell on a clean face, where a film that grows is crowded and rough. Energies are electronic, with no zero-point energy unless they say so. The slab is Co48Si48, with its lowest 48 atoms held, in a cell of 1.17 nm² by 25 Å, with a dipole correction. Its k-mesh is 2×2 shifted for structures and 3×3 for energies, which are extrapolated from a Gaussian smearing of 0.2 eV. Each energy had a search for lower electronic states. rev-vdW-DF2's also tested for a magnet, and the other methods have spin only where it found one. Free molecules and solids were relaxed in rev-vdW-DF2 too, in cells and meshes of their own, and each method has one cutoff for them and the slab. Atoms count as bonded within 1.22 times the sum of their covalent radii plus 0.1 Å, and hollows of different stacking aren't told apart. Wavenumbers are with the slab held still, so by the reduced mass the stretch of a bond to one of its atoms is too low, by up to about half where that atom is much the lighter.", "search": "The learned potential PET-MAD relaxed 112 starts, which were made by docking it at random sites. It then tried 96 changes to the lowest. Another learned potential relaxed 144 more starts. DFT relaxed 5 of the proposed structures.", "known_errors": ["Against 9 binding energies of H, O and small molecules on Ru, Rh and Ir, derived from measurements, the mean absolute error was 0.33 eV (29% of the mean size) in rev-vdW-DF2, 0.49 (43%) in r²SCAN+rVV10, 0.33 (29%) in optB88-vdW and 0.29 (25%) in RPBE. In rev-vdW-DF2, all of them were too strong. RPBE's error is mostly that of NH₃ and two alkanes, which it binds too weakly or not at all. In rev-vdW-DF2, 7 differences between them of over 0.2 eV (0.61 on average) were 25% off, and 100% had the right sign. So rev-vdW-DF2 missed our pass mark (0.2 eV and 25%, with differences under 50% off and 85% right in sign). Trends between faces are barely tested. No measured case had a halogen, a precursor or a large ligand, or was on Mo or a compound.", "A random 75 early fragments were searched again, about three times as hard and from another seed. In rev-vdW-DF2 that found a state over 0.1 eV lower (3% of a mean formation energy) in 6 of them, by at most 0.8 eV. The larger ones among them had had about 50 to 65 starts on PET-MAD, where later ones have 112."], "first_starts_that_became_something_else_on_PET-MAD": {"[CH3][N]1[Si]2[N]([CH3])[C]12[CH3]*": 11, "Me-amd* + Si*": 3, "cyclo[C(CH3)(NCH3)N(CH3)Si]*": 3, "cyclo[C(CH3)N(CH3)SiN(CH3)]*": 1}, "formation_energy_eV": {"reaction": "4 CH4(g) + 2 NH3(g) + SiH4(g) → SiN(C(CH3)(NCH3))(CH3)* + 8.5 H2(g)", "rev-vdW-DF2": 2.58, "r²SCAN+rVV10": 3.09, "optB88-vdW": 2.65, "RPBE": 5.11, "range": "2.53 eV, 75% of their mean size (0.51 eV without RPBE)", "signs": "agree"}, "in_rev-vdW-DF2": {"bonded": "N to 1 Co and 1 Si; C to 1 Co; Si to 2 Co and 3 Si", "bonds_to_the_slab_Å": {"N5–Si(s)": [1.92], "N5–Co(s)": [2.03], "C6–Co(s)": [2.36], "Si16–Co(s)": [2.33, 2.37], "Si16–Si(s)": [2.47, 2.64, 2.81]}, "own_bonds_Å": {"C1–N5": 1.48, "N5–C6": 1.39, "C6–C7": 1.51, "C6–N11": 1.35, "N11–C12": 1.46, "N11–Si16": 1.85}, "bader_charge_e": -0.33, "bader_charges_e": {"C1": 0.29, "N5": -1.32, "C6": 0.81, "C7": 0.03, "N11": -1.37, "C12": 0.32, "Si16": 0.69}, "work_function_eV": {"clean": 4.79, "with_it": 3.79}, "d_band_centre_of_the_bonded_atoms_when_clean_eV": -1.15, "largest_move_of_a_slab_atom_Å": 0.19, "wavenumbers_cm-1": "70 95 118 139 173 181 201 220 243 245 281 296 352 361 396 408 509 537 620 785 938 993 1009 1081 1086 1097 1107 1145 1295 1339 1356 1393 1402 1417 1422 1429 1435 1445 1459 2875 2912 2924 2974 2996 3011 3015 3025 3064", "poses_and_their_eV_above_it_on_the_structures_mesh": [["N to 1 Co and 1 Si; C to 1 Co; Si to 2 Co and 3 Si", 0.0], ["N to 1 Co; Si to 3 Co and 2 Si", 0.03]], "structure_Å": "C1 0.00 0.00 2.37; H2 -0.32 0.40 3.34; H3 -0.89 -0.30 1.80; H4 0.63 -0.89 2.51; N5 0.69 1.07 1.61; C6 1.79 1.63 2.27; C7 2.62 0.78 3.19; H8 3.67 1.07 3.13; H9 2.28 0.89 4.24; H10 2.56 -0.28 2.91; N11 1.86 2.98 2.38; C12 2.95 3.55 3.17; H13 2.95 3.15 4.19; H14 2.81 4.64 3.21; H15 3.93 3.36 2.69; Si16 0.96 4.14 1.26; Si(s) -0.19 1.86 0.11; Co(s) 2.00 0.75 0.09; Co(s) 1.36 3.29 -0.91; Si(s) 0.34 5.68 -0.79; Si(s) 2.96 4.97 0.08; Co(s) -1.01 4.02 0.02"}, "run_times": ["a search for a fragment's poses with the learned potential PET-MAD (112 atoms): 1,960 s on 16 vCPUs (Intel Xeon).", "relaxations with a learned potential, and not DFT (112 atoms): 36 s on one shared H100.", "rev-vdW-DF2 relaxation of a slab, 6 runs (96 to 112 atoms): 26 to 654 s each on 16 vCPUs (AMD EPYC, Intel Xeon).", "rev-vdW-DF2 single point on a slab, with a search for lower electronic states, 4 runs (96 to 112 atoms): 18 to 661 s each on 16 vCPUs (AMD EPYC).", "r²SCAN+rVV10 single point on a slab, with a search for lower electronic states, 2 runs (96 to 112 atoms): 159 to 173 s each on 16 vCPUs (AMD EPYC).", "optB88-vdW single point on a slab, with a search for lower electronic states, 2 runs (96 to 112 atoms): 42 to 71 s each on 16 vCPUs (AMD EPYC).", "RPBE single point on a slab, with a search for lower electronic states, 2 runs (96 to 112 atoms): 36 to 42 s each on 16 vCPUs (AMD EPYC).", "rev-vdW-DF2 force constants of an adsorbate by finite differences in the DFT code, 3 runs (112 atoms): 681 to 1,478 s each on 16 vCPUs (AMD EPYC, Intel Xeon)."]}